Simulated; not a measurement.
{"formula": "La2Co3IrAs4", "space_group": "P-4m2", "property": "relaxed structure and formation energy", "method": {"name": "r²SCAN", "program": "dft", "known_error": "On magnetic metals in our tests, it missed measured formation enthalpies by 0.08 eV per atom and volumes by 2% on average. Its competing phases and elements may have used one too. Put on one zero, their energies agreed within 0.13 meV per atom in nine of ten, but about one magnetic run in fifty ended in another state."}, "notes": ["A learned potential took the relaxation's first steps, and DFT finished it. No distortion of lower symmetry was looked for, except any that an order of spins or orbitals brings, so the crystal may be unstable against one.", "The values with spin–orbit coupling rest on a further run, with no atom moved and the spins started along c. All the others leave it out.", "The hull is built from a list of measured and predicted phases of these elements, in the same method. Most of those were relaxed by a learned potential and then loosely by DFT, which in a few left the potential's cell as it was.", "In our tests the cohesive energies of 22 transition metals missed by 0.4 eV per atom on average, and a compound carries its elements' errors in proportion.", "The states at the Fermi level are averaged over about 0.1 eV.", "A label such as Co1 counts that element's sites, in the structure's order.", "Our list of phases has no other structure of this formula, so none was compared.", "r²SCAN puts the magnetic metals Cr, Fe and Co too low in energy beside many of their compounds, so one that has been made can seem unstable, most of all where that element is among its competing phases. In our tests, the formation energies of CoSb, Co₂P, Zr₂Co, HfCo₂, FeGe, FeSi and Cr₃Si lay about 0.1 to 0.2 eV per atom above measured ones, but those of Pt's alloys with Cr or Fe (CrPt₃, FePt, FePt₃ and Fe₃Pt) lay about as far below.", "r²SCAN can give a metal moments that are too large, or that the real one lacks, and can choose the wrong order."], "structure": {"cell": {"a": 4.243, "c": 9.527}, "sites": [["La", "2g", 0, 0.5, 0.2571], ["Co", "1a", 0, 0, 0], ["Co", "2g", 0, 0.5, 0.6086], ["Ir", "1b", 0.5, 0.5, 0], ["As", "1c", 0.5, 0.5, 0.5], ["As", "1d", 0, 0, 0.5], ["As", "2g", 0, 0.5, 0.861]], "relaxed_in": "r²SCAN", "before_relaxation": {"source": "a calculated one from the Alexandria database", "space_group": "P-4m2", "cell": {"a": 4.243, "c": 9.618}, "sites": [["La", "2g", 0, 0.5, 0.2567], ["Co", "1a", 0, 0, 0], ["Co", "2g", 0, 0.5, 0.6118], ["Ir", "1b", 0.5, 0.5, 0], ["As", "1c", 0.5, 0.5, 0.5], ["As", "1d", 0, 0, 0.5], ["As", "2g", 0, 0.5, 0.8601]]}}, "values": {"formation_energy_eV_per_atom": -0.784, "energy_above_hull_meV_per_atom": 118, "cohesive_energy_eV_per_atom": 4.85, "band_gap_eV": 0.0, "states_at_fermi_level_per_eV_per_atom": 0.47, "unenhanced_sommerfeld_coefficient_mJ_per_K2_per_mol_of_atoms": 1.1, "density_g_per_cm3": 9.16, "volume_Å3_per_atom": 17.15, "magnetic_order": "antiferromagnetic", "kind_of_order_is_decided_in_this_method": true, "net_moment_μB_per_formula_unit": 0.0, "formation_energy_with_spin_orbit_eV_per_atom": -0.781, "band_gap_with_spin_orbit_eV": 0.0, "states_at_fermi_level_with_spin_orbit_per_eV_per_atom": 0.48, "dimensions_of_bonding": 3, "is_polar": false, "nearest_neighbours_Å": {"Co–As": 2.36, "Ir–As": 2.5, "La–As": 3.14}, "neighbours": {"La": "8 As (4 at 3.14 and 4 at 3.20 Å), 7 Co (2 at 3.24, 4 at 3.26 and 1 at 3.35 Å) and 2 Ir at 3.24 Å [1 more As at 3.77 Å]", "Co1": "4 As at 2.50 Å, 4 Ir at 3.00 Å and 4 La at 3.24 Å [CoAs₄ tetrahedron, angles 106 to 116°]", "Co2": "5 As (4 at 2.36 and 1 at 2.41 Å) and 5 La (4 at 3.26 and 1 at 3.35 Å) [distorted CoAs₅ square pyramid]", "Ir": "4 As at 2.50 Å, 4 Co at 3.00 Å and 4 La at 3.24 Å [IrAs₄ tetrahedron, angles 106 to 116°]", "As1 and As2": "4 Co at 2.36 Å and 4 La at 3.14 Å", "As3": "3 Co (1 at 2.41 and 2 at 2.50 Å), 2 Ir at 2.50 Å and 4 La at 3.20 Å"}, "shortest_distances_of_other_pairs_Å": {"Co–Co": 3.64}, "lowest_mixture_of_other_formulas": [{"formula": "LaAs", "space_group": "Fm-3m", "share_of_atoms": 0.4, "formation_energy_eV_per_atom": -1.838, "structure_is_from": "the Materials Project"}, {"formula": "IrAs2", "space_group": "P2_1/c", "share_of_atoms": 0.3, "formation_energy_eV_per_atom": -0.555, "structure_is_from": "the Materials Project"}, {"formula": "Co", "share_of_atoms": 0.3}], "energy_above_that_mixture_meV_per_atom": 118}, "notes_on_the_results": {"notes": ["Through its 8 As, La shares faces with 4 La and 5 Co, edges with 4 La, 2 Co and 2 Ir, and corners with 4 La, 8 Co and 4 Ir. Through its 4 As, Co1 shares edges with 4 La and 4 Ir, and corners with 8 La and 8 Co (Co–As–Co 116 to 122°). Through its 5 As, Co2 shares faces with 5 La, edges with 4 Co, and corners with 4 La, 6 Co (Co–As–Co 122 to 128°) and 2 Ir. Through its 4 As, Ir shares edges with 4 La and 4 Co, and corners with 8 La, 4 Co and 4 Ir (Ir–As–Ir 116°).", "The formation energy is relative to double hcp La, ferromagnetic fcc Co (lower in r²SCAN than its usual form), fcc Ir and black As (not its usual form)."]}, "run_times": {"relaxation_and_ground_state": ["The learned potential PET-OMat, first guess at the structure, which DFT may not use (10 atoms): 9 s on 4 vCPUs (AMD EPYC).", "r²SCAN single point, 4 runs (10 atoms): from 19 s (256 k-points, light settings) to 38 s (256 k-points, spin-polarised, light settings) on 4 vCPUs (AMD EPYC), summing to 1.9 min.", "r²SCAN single point, 9 runs (spin-polarised): from 16 s (20 atoms, 128 k-points, light settings) to 2.5 min (40 atoms, 144 k-points) on 16 vCPUs (AMD EPYC), summing to 7.5 min.", "r²SCAN relaxation, 3 runs (spin-polarised, 5 steps): from 21 s (10 atoms, 256 k-points) to 2.5 min (40 atoms, 81 k-points) on 16 vCPUs (AMD EPYC), summing to 3.8 min.", "r²SCAN single point with band energies (20 atoms, 288 k-points, bands at 91 k-points, spin-polarised): 1.9 min on 16 vCPUs (AMD EPYC).", "r²SCAN single point with density of states (20 atoms, 75 k-points, 600-point k-mesh for the density of states, spin-polarised): 47 s on 16 vCPUs (AMD EPYC).", "r²SCAN+SOC single point with density of states (20 atoms, 75 k-points, 600-point k-mesh for the density of states): 8.6 min on 16 vCPUs (AMD EPYC).", "Together these used 6.2 vCPU-hours."]}}